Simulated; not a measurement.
{"formula": "CsSiB3O7", "space_group": "Pna2_1", "property": "electric field gradients and quadrupole couplings", "method": {"name": "r²SCAN", "program": "dft", "known_error": "In our tests on 74 crystals, 83 quadrupole couplings of various elements lay typically 10% from the measured ones, and within 25% four times in five, though small ones can be far off."}, "notes": ["The gradients are for atoms at rest. Vzz is the tensor's principal value of largest size. A coupling is the size of eQVzz/h, for the isotope's tabulated quadrupole moment Q (Stone, IAEA, INDC(NDS)-0833, 2021). A site's number counts its element's sites in the structure's order.", "The remaining notes are on the crystal's structure and ground state.", "The gap in r²SCAN is typically 20 to 30% too narrow, by our tests."], "values": {"sites": {"Cs": {"Vzz_1e21_V_per_m2": -4.1, "asymmetry": 0.49, "isotope": "133Cs", "quadrupole_coupling_size_MHz": 0.34, "highest_NQR_line_MHz": 0.071}, "Si": {"Vzz_1e21_V_per_m2": -2.16, "asymmetry": 0.8}, "B1": {"Vzz_1e21_V_per_m2": 0.3, "asymmetry": 0.69, "Vzz_axis": "at 87° to its shortest bond (to O)", "isotope": "11B", "quadrupole_coupling_size_MHz": 0.295, "highest_NQR_line_MHz": 0.159}, "B2": {"Vzz_1e21_V_per_m2": 2.57, "asymmetry": 0.22, "Vzz_axis": "at 90° to its shortest bond (to O)", "isotope": "11B", "quadrupole_coupling_size_MHz": 2.52, "highest_NQR_line_MHz": 1.27}, "B3": {"Vzz_1e21_V_per_m2": 2.48, "asymmetry": 0.24, "Vzz_axis": "at 89° to its shortest bond (to O)", "isotope": "11B", "quadrupole_coupling_size_MHz": 2.44, "highest_NQR_line_MHz": 1.23}, "O1": {"Vzz_1e21_V_per_m2": 8.04, "asymmetry": 0.24, "isotope": "17O", "quadrupole_coupling_size_MHz": 4.97, "highest_NQR_line_MHz": 1.48}, "O2": {"Vzz_1e21_V_per_m2": 8.33, "asymmetry": 0.23, "isotope": "17O", "quadrupole_coupling_size_MHz": 5.15, "highest_NQR_line_MHz": 1.53}, "O3": {"Vzz_1e21_V_per_m2": 8.86, "asymmetry": 0.47, "isotope": "17O", "quadrupole_coupling_size_MHz": 5.49, "highest_NQR_line_MHz": 1.58}, "O4": {"Vzz_1e21_V_per_m2": 8.89, "asymmetry": 0.39, "isotope": "17O", "quadrupole_coupling_size_MHz": 5.5, "highest_NQR_line_MHz": 1.61}, "O5": {"Vzz_1e21_V_per_m2": 8.66, "asymmetry": 0.48, "isotope": "17O", "quadrupole_coupling_size_MHz": 5.36, "highest_NQR_line_MHz": 1.54}, "O6": {"Vzz_1e21_V_per_m2": 7.69, "asymmetry": 0.43, "isotope": "17O", "quadrupole_coupling_size_MHz": 4.76, "highest_NQR_line_MHz": 1.38}, "O7": {"Vzz_1e21_V_per_m2": 9.41, "asymmetry": 0.4, "isotope": "17O", "quadrupole_coupling_size_MHz": 5.83, "highest_NQR_line_MHz": 1.7}}}, "structure": {"cell": {"a": 9.286, "b": 10.051, "c": 6.953}, "sites": [["Cs", "4a", 0.0094, 0.181, 0], ["Si", "4a", 0.2347, 0.3874, 0.4859], ["B", "4a", 0.0423, 0.7084, 0.9571], ["B", "4a", 0.1608, 0.5527, 0.1867], ["B", "4a", 0.178, 0.5068, 0.8496], ["O", "4a", 0.0811, 0.6615, 0.151], ["O", "4a", 0.0953, 0.6127, 0.8083], ["O", "4a", 0.1073, 0.8385, 0.9222], ["O", "4a", 0.1133, 0.2777, 0.441], ["O", "4a", 0.2009, 0.5272, 0.3727], ["O", "4a", 0.2073, 0.47, 0.0395], ["O", "4a", 0.2407, 0.4266, 0.7144]], "relaxed_in": "r²SCAN", "starting_structure": "a measured one from the Crystallography Open Database"}, "ground_state": {"method": "r²SCAN", "program": "dft", "energy_above_hull_meV_per_atom": 0, "magnetic_order": "none"}, "notes_on_the_results": {"notes": ["By Löwdin's projections, B1's p orbital along the axis of Vzz holds 0.58 electrons, and the two across it 0.58 each on average; B2's p orbital along the axis of Vzz holds 0.51 electrons, and the two across it 0.62 each on average; B3's p orbital along the axis of Vzz holds 0.51 electrons, and the two across it 0.61 each on average. These counts move charge from anions to cations, so they compare only between sites with like neighbours, and to about 0.03 electron. In our tests an imbalance of under 0.2 electron followed the gradient poorly."]}, "run_times": {"this_property": ["r²SCAN single point with electric field gradients (48 atoms, 72 k-points): 25 s on 16 vCPUs (AMD EPYC).", "r²SCAN single point (48 atoms, 72 k-points): 38 s on 16 vCPUs (AMD EPYC).", "Together these used 17 vCPU-minutes."]}}